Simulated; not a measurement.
{"formula": "ZnP3O9", "space_group": "Cc", "property": "a calculation that gave no result", "of": {"calculation": "the phonons' Boltzmann equation", "settings": {"functional": "r2SCAN", "temperature": 300, "grain": 100}}, "method": {"name": "the phonons' Boltzmann equation, for the crystal as relaxed in r²SCAN", "program": "dft"}, "notes": ["The remaining notes are on the crystal's structure and ground state.", "r²SCAN can give a metal moments that are too large, or that the real one lacks, and can choose the wrong order."], "caution": "The crystal's structure or ground state is in some doubt; see the notes after the results.", "structure": {"cell": {"a": 13.198, "b": 6.543, "c": 9.442, "beta": 127.51}, "sites": [["Zn", "4a", 0, 0.2331, 0], ["P", "4a", 0.1394, 0.4147, 0.825], ["P", "4a", 0.2567, 0.0624, 0.7701], ["P", "4a", 0.3579, 0.3951, 0.6727], ["O", "4a", 0.0363, 0.3422, 0.8331], ["O", "4a", 0.096, 0.4877, 0.1527], ["O", "4a", 0.1347, 0.0073, 0.1012], ["O", "4a", 0.2273, 0.4248, 0.4787], ["O", "4a", 0.2359, 0.2346, 0.8709], ["O", "4a", 0.3379, 0.1748, 0.7206], ["O", "4a", 0.3402, 0.0935, 0.4083], ["O", "4a", 0.3644, 0.4504, 0.2943], ["O", "4a", 0.4698, 0.3875, 0.6708]], "relaxed_in": "r²SCAN", "starting_structure": "a calculated one from the Alexandria database"}, "ground_state": {"method": "r²SCAN", "program": "dft", "energy_above_hull_meV_per_atom": 98, "magnetic_order": "ferromagnetic"}, "notes_on_the_results": {"notes": ["The conductivity isn't settled, since in 2 of the first 2 pairs of displaced supercells the electrons settled with other magnetic moments than the crystal's at rest. The supercells have other k-points and another smearing than the ground state, which can change a metal's moments too.", "The remaining notes are on the crystal's structure and ground state.", "The ground state's Fermi level lies about 0.3 eV below a gap of about 5.8 eV, with 2 holes between them for every 26 atoms. The crystal's carriers and moments are those of holes in its anions' p bands. A functional without exact exchange spreads such holes too far, and so can a hybrid on the same symmetric structure. A real crystal would probably trap them, on single anions or in bonds between two, and not be a magnetic metal."]}, "run_times": {"this_calculation": ["Drawing of randomly displaced supercells: 6 s on 4 vCPUs (AMD EPYC).", "r²SCAN single point, 4 runs (18 k-points, spin-polarised): from 80 s (78 atoms) to 3.0 min (130 atoms) on 16 vCPUs (Intel Xeon), summing to 8.5 min.", "Together these used 2.3 vCPU-hours."]}}